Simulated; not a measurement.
{"material": "amorphous Al₀.₆Si₀.₄O₀.₆₈N₀.₆₈ on Si", "family": "amorphous insulators on silicon, germanium and other cubic channels", "design": {"channel": "Si", "host": "Al", "guest": "Si", "share": 0.4, "nitrogen": 0.5}, "what": "one periodic stack of amorphous Al₀.₆Si₀.₄O₀.₆₈N₀.₆₈ and Si(001), with two interfaces", "formula": "Al37N49O48Si113", "method": "A stack is periodic, with two abrupt interfaces on Si(001), and has no native oxide, interlayer, hydrogen or fixed charge. The insulator has just enough extra anions to take the electrons of the faces' cut bonds. The insulator was melted and quenched between the faces by the learned potential PET-MAD, with every mass set to 25 u, under restraints that keep the channel whole, its back bonds free of anions, the anions apart and the film unpolarised. Then r²SCAN relaxed it for up to about eight steps at one k-point, with the channel's inner planes held, and lined up the two sides by the potentials at their atoms. The insulator's edges are medians over 6 cells of the glass alone, which PET-MAD quenched and r²SCAN relaxed. They are from PBE0 with 1/ε∞ of exact exchange, in one snapshot of PET-MAD's zero-point and 300 K vibrations. The channel's edges are HSE06's at r²SCAN's lattice, with the valence edge raised as spin–orbit coupling raises r²SCAN's. The code is our DFT code, but for the channel's lattice and spin–orbit shift and the glass's ε∞, which are VASP's.", "check_against_measurements": {"summary": "This method failed its check, against internal photoemission from one group on 12 channels and photoemission from seven groups on silicon. Between channels, a change in the insulator's conduction edge over the channel's valence edge was 0.68 eV off (root mean square), where 0.5 was allowed and predicting no change gives 0.70. A change of insulator was 0.69 eV off for electrons, against 0.64, and 0.87 for holes, against 0.92. Without silica, both were about twice as far off as predicting no change. Against internal photoemission, the conduction edges of insulators other than silica lay 0.5 eV too low on silicon, on average, and 0.5 eV too high on germanium. Barriers for holes were 0.7 eV too high on average, and Al₂O₃'s and HfO₂'s on silicon 0.9 to 2.3 eV too high. Nine of the alloy channels weren't compared, SiGe among them. The channel's gap, which the barrier for electrons subtracts, is unchecked, as are the density, the permittivity and the bonds.", "properties": {}}, "caveats": ["The potential feels no long-range field, and it sets where the ions near the interface end up, and so the interface's dipole. Melting eight pairs again in r²SCAN moved their mean barriers by up to 0.7 eV, and the standard errors leave that out.", "A stack has a gap if r²SCAN gives it over 0.3 eV at its one k-point. The others are averaged in, and the mean is unsound if they are the majority.", "By our own rule, a cell is partly crystallised if its cations' strongest Bragg peak is over half a perfect crystal's. Glassy ones have 0.15 to 0.4 of it, and some lie between.", "The hybrid's gaps of these glasses can miss those of real films by about 2 eV either way. Silica's is 9.9 eV against a measured 8.9 (Afanas'ev and Stesmans, 2000)."], "why_null": "On silicon, melts by this potential put the conduction edges of Al₂O₃, AlN and ZrO₂ 0.9 to 1.7 eV below those from internal photoemission, so such melts' barriers are left null where the cations are mostly Al or mostly Zr.", "against_photoemission": "This very pair wasn't compared. In the check's Al₂O₃ on Si, the insulator's conduction edge over the channel's valence edge is 1.37 eV below the median of 4 series of measurements (whose values span 0.6 eV), and the barrier for holes is 1.87 eV above the median of 6 series of measurements (whose values span 1.0 eV). In the check's AlN on Si, the insulator's conduction edge over the channel's valence edge is 1.70 eV below one group's measured value, and the barrier for holes is 0.53 eV below what follows from that group's gap of the insulator. Nitrogen moves the valence edge, and this design may miss by another amount.", "this_stack": {"electron_barrier_ev": null, "hole_barrier_ev": null, "r2scan_gap_at_one_k_point_ev": 0.044}, "mean_of_all_stacks": {"electron_barrier_ev": null, "hole_barrier_ev": null, "percent_with_a_gap": 60.0}, "partly_crystallised": false, "strongest_bragg_peak_of_the_cations": 0.173, "mean_atom_of_the_channel_faces": {"bonds_to_insulator_anions": 1.875, "bonds_to_insulator_cations": 0.188, "bonds_along_the_face": 0.125, "share_with_under_four_bonds": 0.0}, "largest_force_left_ev_angstrom": 0.082, "quench_ps": 13.8, "structure_from_learned_potential": {"lattice_angstrom": [[10.88, 0.0, 0.0], [0.0, 10.88, 0.0], [0.0, 0.0, 32.139]], "sites_fractional": [["Si", 0.9943, 0.02, 0.4231], ["Si", 0.2202, 0.2112, 0.4265], ["Si", 0.0232, 0.5112, 0.4271], ["Si", 0.2249, 0.7384, 0.4208], ["Si", 0.5145, 0.0024, 0.4242], ["Si", 0.734, 0.203, 0.4272], ["Si", 0.4933, 0.5137, 0.4287], ["Si", 0.7148, 0.7022, 0.4264], ["Si", 0.1285, 0.3694, 0.3827], ["Si", 0.3685, 0.1125, 0.3835], ["Si", 0.1143, 0.8831, 0.3825], ["Si", 0.3764, 0.631, 0.3801], ["Si", 0.616, 0.3652, 0.3895], ["Si", 0.8639, 0.1186, 0.376], ["Si", 0.6242, 0.861, 0.3831], ["Si", 0.8758, 0.6161, 0.3854], ["Si", 0.998, 0.2503, 0.339], ["Si", 0.2474, 0.9949, 0.3388], ["Si", 0.9939, 0.7481, 0.3408], ["Si", 0.2501, 0.4985, 0.3396], ["Si", 0.4952, 0.2472, 0.3419], ["Si", 0.7431, 0.9891, 0.3376], ["Si", 0.4991, 0.7503, 0.3376], ["Si", 0.7441, 0.4915, 0.3429], ["Si", 0.125, 0.125, 0.2962], ["Si", 0.375, 0.375, 0.2962], ["Si", 0.125, 0.625, 0.2962], ["Si", 0.375, 0.875, 0.2962], ["Si", 0.625, 0.125, 0.2962], ["Si", 0.875, 0.375, 0.2962], ["Si", 0.625, 0.625, 0.2962], ["Si", 0.875, 0.875, 0.2962], ["Si", 0.0, 0.0, 0.2539], ["Si", 0.25, 0.25, 0.2539], ["Si", 0.0, 0.5, 0.2539], ["Si", 0.25, 0.75, 0.2539], ["Si", 0.5, 0.0, 0.2539], ["Si", 0.75, 0.25, 0.2539], ["Si", 0.5, 0.5, 0.2539], ["Si", 0.75, 0.75, 0.2539], ["Si", 0.125, 0.375, 0.2116], ["Si", 0.375, 0.125, 0.2116], ["Si", 0.125, 0.875, 0.2116], ["Si", 0.375, 0.625, 0.2116], ["Si", 0.625, 0.375, 0.2116], ["Si", 0.875, 0.125, 0.2116], ["Si", 0.625, 0.875, 0.2116], ["Si", 0.875, 0.625, 0.2116], ["Si", 0.0, 0.25, 0.1693], ["Si", 0.25, 0.0, 0.1693], ["Si", 0.0, 0.75, 0.1693], ["Si", 0.25, 0.5, 0.1693], ["Si", 0.5, 0.25, 0.1693], ["Si", 0.75, 0.0, 0.1693], ["Si", 0.5, 0.75, 0.1693], ["Si", 0.75, 0.5, 0.1693], ["Si", 0.125, 0.125, 0.1269], ["Si", 0.375, 0.375, 0.1269], ["Si", 0.125, 0.625, 0.1269], ["Si", 0.375, 0.875, 0.1269], ["Si", 0.625, 0.125, 0.1269], ["Si", 0.875, 0.375, 0.1269], ["Si", 0.625, 0.625, 0.1269], ["Si", 0.875, 0.875, 0.1269], ["Si", 0.0031, 0.9996, 0.0801], ["Si", 0.2562, 0.2469, 0.0847], ["Si", 0.9919, 0.5022, 0.0865], ["Si", 0.2453, 0.7574, 0.0849], ["Si", 0.4999, 0.9998, 0.0848], ["Si", 0.7559, 0.2543, 0.0839], ["Si", 0.5053, 0.4934, 0.0849], ["Si", 0.7509, 0.7559, 0.0837], ["Si", 0.1245, 0.3794, 0.049], ["Si", 0.3846, 0.1251, 0.0405], ["Si", 0.1353, 0.8762, 0.0346], ["Si", 0.3701, 0.6217, 0.0491], ["Si", 0.643, 0.3856, 0.0398], ["Si", 0.887, 0.144, 0.0394], ["Si", 0.6303, 0.888, 0.0411], ["Si", 0.8799, 0.6318, 0.0417], ["Si", 0.0438, 0.2568, 0.9959], ["Si", 0.2444, 0.0331, 0.9916], ["Si", 0.055, 0.69, 0.0019], ["Si", 0.2144, 0.5307, 0.0087], ["Si", 0.5397, 0.2322, 0.0021], ["Si", 0.7458, 0.0361, 0.9982], ["Si", 0.5024, 0.7376, 0.009], ["Si", 0.7304, 0.5546, 0.9938], ["Al", 0.3083, 0.0209, 0.5689], ["O", 0.031, 0.4015, 0.8228], ["Al", 0.2837, 0.7299, 0.6972], ["N", 0.5943, 0.8304, 0.7509], ["N", 0.2883, 0.0841, 0.8491], ["Al", 0.2029, 0.7823, 0.8395], ["Si", 0.9531, 0.4139, 0.5202], ["N", 0.6191, 0.8027, 0.6644], ["N", 0.7142, 0.5788, 0.5432], ["Al", 0.5265, 0.6679, 0.6558], ["Si", 0.6958, 0.4014, 0.7962], ["Al", 0.3948, 0.0544, 0.8938], ["Al", 0.3641, 0.8412, 0.9269], ["O", 0.0146, 0.6779, 0.9531], ["Al", 0.2753, 0.2535, 0.8508], ["O", 0.834, 0.4152, 0.7782], ["N", 0.5949, 0.3581, 0.5885], ["N", 0.1761, 0.057, 0.7646], ["Si", 0.8962, 0.6615, 0.9213], ["N", 0.9114, 0.8096, 0.5384], ["Al", 0.2607, 0.3193, 0.5946], ["O", 0.3307, 0.3202, 0.7244], ["N", 0.0847, 0.1397, 0.4413], ["N", 0.2504, 0.4539, 0.9647], ["O", 0.9225, 0.9384, 0.458], ["N", 0.8306, 0.2033, 0.468], ["Al", 0.9889, 0.2587, 0.4671], ["O", 0.1692, 0.451, 0.5965], ["O", 0.9354, 0.0978, 0.8003], ["Al", 0.5088, 0.2491, 0.5565], ["Si", 0.1002, 0.3641, 0.7813], ["Si", 0.6413, 0.649, 0.5017], ["O", 0.8087, 0.714, 0.6137], ["Si", 0.3763, 0.251, 0.6834], ["Si", 0.6709, 0.8619, 0.7982], ["O", 0.813, 0.4297, 0.6115], ["Si", 0.4175, 0.8258, 0.4978], ["O", 0.5021, 0.1847, 0.766], ["N", 0.5394, 0.142, 0.8841], ["Si", 0.2213, 0.6023, 0.7823], ["Al", 0.9923, 0.8085, 0.7937], ["O", 0.6479, 0.0196, 0.6996], ["Al", 0.4001, 0.4298, 0.9441], ["N", 0.2067, 0.5096, 0.5175], ["N", 0.4881, 0.9078, 0.894], ["Si", 0.8836, 0.9517, 0.9198], ["O", 0.0524, 0.8181, 0.7437], ["N", 0.286, 0.9978, 0.9392], ["Si", 0.5592, 0.9002, 0.7037], ["O", 0.2647, 0.9274, 0.6131], ["Al", 0.4165, 0.8066, 0.7618], ["Al", 0.7776, 0.7664, 0.7342], ["Al", 0.783, 0.1634, 0.5202], ["O", 0.7757, 0.9595, 0.6219], ["Al", 0.2587, 0.0096, 0.7159], ["N", 0.5811, 0.5167, 0.6682], ["O", 0.6561, 0.4902, 0.8347], ["O", 0.6185, 0.2045, 0.5194], ["N", 0.6101, 0.4027, 0.75], ["Si", 0.8265, 0.334, 0.6487], ["O", 0.2866, 0.2511, 0.4698], ["N", 0.9028, 0.1001, 0.561], ["O", 0.1257, 0.9722, 0.6851], ["Si", 0.8645, 0.3198, 0.7399], ["N", 0.4287, 0.5087, 0.8964], ["N", 0.1352, 0.1406, 0.9805], ["Al", 0.0692, 0.1588, 0.5533], ["Al", 0.5449, 0.1748, 0.8258], ["Al", 0.8546, 0.6724, 0.5637], ["N", 0.3831, 0.4937, 0.4666], ["Si", 0.1384, 0.555, 0.5618], ["Si", 0.2998, 0.5734, 0.8758], ["O", 0.3687, 0.6946, 0.6482], ["O", 0.7741, 0.0187, 0.8953], ["N", 0.6491, 0.141, 0.9757], ["N", 0.4362, 0.3132, 0.8307], ["O", 0.3642, 0.3233, 0.55], ["Al", 0.7771, 0.1205, 0.7976], ["N", 0.3166, 0.6739, 0.7484], ["N", 0.9003, 0.5726, 0.8778], ["O", 0.0143, 0.0168, 0.9125], ["O", 0.7396, 0.7545, 0.4776], ["Al", 0.8257, 0.885, 0.4969], ["N", 0.8449, 0.1821, 0.6484], ["N", 0.8111, 0.3976, 0.6953], ["Al", 0.1911, 0.8164, 0.5293], ["N", 0.7792, 0.5727, 0.9444], ["N", 0.2014, 0.2614, 0.9022], ["Si", 0.6787, 0.4949, 0.7095], ["N", 0.3926, 0.8976, 0.7112], ["Si", 0.0355, 0.8381, 0.6942], ["Si", 0.5999, 0.2486, 0.7319], ["Al", 0.3055, 0.3773, 0.5017], ["Si", 0.1527, 0.3943, 0.9259], ["N", 0.1387, 0.7453, 0.6689], ["N", 0.2836, 0.7529, 0.4776], ["N", 0.9588, 0.4366, 0.4677], ["N", 0.307, 0.7352, 0.8827], ["N", 0.4767, 0.9484, 0.4733], ["N", 0.0141, 0.2728, 0.7478], ["Al", 0.7616, 0.4913, 0.8926], ["Al", 0.4453, 0.8118, 0.8506], ["N", 0.0477, 0.2901, 0.5219], ["Al", 0.2287, 0.7637, 0.6213], ["Al", 0.5647, 0.0512, 0.5091], ["N", 0.7545, 0.1969, 0.7414], ["Si", 0.2577, 0.5875, 0.4765], ["N", 0.334, 0.8677, 0.8088], ["Al", 0.7973, 0.0817, 0.6998], ["N", 0.6155, 0.596, 0.4514], ["Al", 0.0386, 0.5398, 0.8496], ["O", 0.9412, 0.052, 0.7215], ["O", 0.5868, 0.7737, 0.829], ["O", 0.3659, 0.3316, 0.6383], ["Al", 0.5279, 0.4196, 0.8629], ["Al", 0.9835, 0.9345, 0.5631], ["O", 0.6928, 0.2588, 0.8174], ["Al", 0.3781, 0.3045, 0.776], ["O", 0.2911, 0.1271, 0.6765], ["O", 0.7183, 0.9982, 0.5143], ["N", 0.1609, 0.511, 0.8893], ["O", 0.4115, 0.7796, 0.9727], ["N", 0.6542, 0.0142, 0.8174], ["O", 0.6013, 0.6325, 0.9956], ["O", 0.3434, 0.8814, 0.5386], ["O", 0.0092, 0.9904, 0.6174], ["O", 0.1579, 0.4852, 0.7589], ["O", 0.1041, 0.9088, 0.8277], ["Al", 0.5335, 0.3761, 0.6416], ["O", 0.6585, 0.3666, 0.899], ["O", 0.3119, 0.5642, 0.823], ["Si", 0.7718, 0.8212, 0.6459], ["O", 0.2237, 0.2899, 0.7982], ["O", 0.128, 0.9722, 0.5392], ["O", 0.8755, 0.8056, 0.908], ["O", 0.9783, 0.5397, 0.5516], ["O", 0.4557, 0.0883, 0.5553], ["O", 0.6157, 0.1078, 0.4401], ["O", 0.5199, 0.7288, 0.5158], ["O", 0.0271, 0.3515, 0.9547], ["N", 0.1005, 0.6706, 0.8134], ["N", 0.488, 0.3053, 0.9597], ["Al", 0.6277, 0.9959, 0.8769], ["Al", 0.1677, 0.0426, 0.6368], ["Si", 0.2283, 0.995, 0.811], ["N", 0.1672, 0.706, 0.5716], ["Si", 0.8741, 0.069, 0.6128], ["Si", 0.0227, 0.1117, 0.7588], ["O", 0.8139, 0.3565, 0.5373], ["N", 0.1997, 0.1571, 0.5916], ["O", 0.738, 0.6143, 0.7287], ["N", 0.8712, 0.8296, 0.6878], ["Al", 0.145, 0.1072, 0.922], ["N", 0.1418, 0.6136, 0.4401], ["Al", 0.6045, 0.232, 0.9261], ["N", 0.8213, 0.8205, 0.7872], ["O", 0.8399, 0.9566, 0.9692], ["N", 0.5355, 0.2514, 0.6833], ["Si", 0.7188, 0.4341, 0.5687]]}, "structure_after_r2scan": {"lattice_angstrom": [[10.88, 0.0, 0.0], [0.0, 10.88, 0.0], [0.0, 0.0, 32.139]], "sites_fractional": [["Si", 0.9967, 0.0198, 0.422], ["Si", 0.2229, 0.2117, 0.4253], ["Si", 0.0248, 0.5109, 0.4258], ["Si", 0.2263, 0.7378, 0.4195], ["Si", 0.5168, 0.0035, 0.4228], ["Si", 0.7348, 0.2045, 0.4251], ["Si", 0.495, 0.5145, 0.427], ["Si", 0.7173, 0.7032, 0.4247], ["Si", 0.1307, 0.369, 0.382], ["Si", 0.3698, 0.1128, 0.3825], ["Si", 0.1161, 0.8828, 0.3817], ["Si", 0.3776, 0.6313, 0.3791], ["Si", 0.617, 0.3659, 0.3885], ["Si", 0.8664, 0.1187, 0.3751], ["Si", 0.626, 0.8612, 0.3822], ["Si", 0.878, 0.6173, 0.3844], ["Si", 0.9993, 0.2509, 0.3384], ["Si", 0.2479, 0.9955, 0.3382], ["Si", 0.995, 0.7485, 0.3401], ["Si", 0.2502, 0.4988, 0.3391], ["Si", 0.4964, 0.2472, 0.3412], ["Si", 0.7439, 0.9901, 0.3371], ["Si", 0.4998, 0.7508, 0.337], ["Si", 0.7445, 0.4927, 0.3422], ["Si", 0.125, 0.125, 0.2962], ["Si", 0.375, 0.375, 0.2962], ["Si", 0.125, 0.625, 0.2962], ["Si", 0.375, 0.875, 0.2962], ["Si", 0.625, 0.125, 0.2962], ["Si", 0.875, 0.375, 0.2962], ["Si", 0.625, 0.625, 0.2962], ["Si", 0.875, 0.875, 0.2962], ["Si", 0.0, 0.0, 0.2539], ["Si", 0.25, 0.25, 0.2539], ["Si", 0.0, 0.5, 0.2539], ["Si", 0.25, 0.75, 0.2539], ["Si", 0.5, 0.0, 0.2539], ["Si", 0.75, 0.25, 0.2539], ["Si", 0.5, 0.5, 0.2539], ["Si", 0.75, 0.75, 0.2539], ["Si", 0.125, 0.375, 0.2116], ["Si", 0.375, 0.125, 0.2116], ["Si", 0.125, 0.875, 0.2116], ["Si", 0.375, 0.625, 0.2116], ["Si", 0.625, 0.375, 0.2116], ["Si", 0.875, 0.125, 0.2116], ["Si", 0.625, 0.875, 0.2116], ["Si", 0.875, 0.625, 0.2116], ["Si", 0.0, 0.25, 0.1693], ["Si", 0.25, 0.0, 0.1693], ["Si", 0.0, 0.75, 0.1693], ["Si", 0.25, 0.5, 0.1693], ["Si", 0.5, 0.25, 0.1693], ["Si", 0.75, 0.0, 0.1693], ["Si", 0.5, 0.75, 0.1693], ["Si", 0.75, 0.5, 0.1693], ["Si", 0.125, 0.125, 0.1269], ["Si", 0.375, 0.375, 0.1269], ["Si", 0.125, 0.625, 0.1269], ["Si", 0.375, 0.875, 0.1269], ["Si", 0.625, 0.125, 0.1269], ["Si", 0.875, 0.375, 0.1269], ["Si", 0.625, 0.625, 0.1269], ["Si", 0.875, 0.875, 0.1269], ["Si", 0.0024, 0.0016, 0.0798], ["Si", 0.2545, 0.2471, 0.0844], ["Si", 0.99, 0.5026, 0.0862], ["Si", 0.2444, 0.7582, 0.0848], ["Si", 0.499, 0.0007, 0.0839], ["Si", 0.7542, 0.2557, 0.0836], ["Si", 0.503, 0.4956, 0.0848], ["Si", 0.7497, 0.7577, 0.0834], ["Si", 0.1238, 0.3803, 0.0489], ["Si", 0.3824, 0.1271, 0.0395], ["Si", 0.1324, 0.8768, 0.034], ["Si", 0.3688, 0.6231, 0.0486], ["Si", 0.6404, 0.3877, 0.0399], ["Si", 0.8863, 0.1464, 0.0392], ["Si", 0.6288, 0.8883, 0.0399], ["Si", 0.8768, 0.6327, 0.0415], ["Si", 0.0413, 0.2599, 0.9951], ["Si", 0.2412, 0.0342, 0.9903], ["Si", 0.0524, 0.6901, 0.002], ["Si", 0.2121, 0.5323, 0.0081], ["Si", 0.5371, 0.2362, 0.0012], ["Si", 0.743, 0.0393, 0.9975], ["Si", 0.4996, 0.7386, 0.0077], ["Si", 0.7258, 0.5564, 0.9937], ["Al", 0.3081, 0.0203, 0.5676], ["O", 0.0252, 0.4075, 0.8209], ["Al", 0.2807, 0.7321, 0.6957], ["N", 0.5946, 0.8347, 0.7484], ["N", 0.2893, 0.0889, 0.8463], ["Al", 0.2, 0.7864, 0.8378], ["Si", 0.9531, 0.4133, 0.5185], ["N", 0.6163, 0.8064, 0.6617], ["N", 0.7163, 0.5788, 0.5411], ["Al", 0.5251, 0.67, 0.6544], ["Si", 0.6921, 0.4068, 0.7944], ["Al", 0.3912, 0.0595, 0.8923], ["Al", 0.3615, 0.8457, 0.9254], ["O", 0.0142, 0.6731, 0.9529], ["Al", 0.2723, 0.2579, 0.8495], ["O", 0.8302, 0.4202, 0.7761], ["N", 0.5973, 0.358, 0.5871], ["N", 0.1737, 0.0607, 0.7625], ["Si", 0.8947, 0.6618, 0.9215], ["N", 0.9144, 0.8083, 0.5366], ["Al", 0.2619, 0.3187, 0.5928], ["O", 0.3277, 0.3208, 0.7223], ["N", 0.0873, 0.1401, 0.4394], ["N", 0.2489, 0.4588, 0.9631], ["O", 0.9256, 0.939, 0.457], ["N", 0.8317, 0.2021, 0.4657], ["Al", 0.9894, 0.259, 0.4653], ["O", 0.1691, 0.4492, 0.5945], ["O", 0.9325, 0.1027, 0.7981], ["Al", 0.5106, 0.2484, 0.5555], ["Si", 0.0962, 0.3696, 0.7799], ["Si", 0.6436, 0.649, 0.4998], ["O", 0.8061, 0.7146, 0.6119], ["Si", 0.3761, 0.2519, 0.6816], ["Si", 0.6683, 0.8669, 0.7964], ["O", 0.8166, 0.4311, 0.6092], ["Si", 0.4191, 0.8269, 0.4959], ["O", 0.4991, 0.1888, 0.7642], ["N", 0.5363, 0.1477, 0.8826], ["Si", 0.2183, 0.6067, 0.7809], ["Al", 0.9897, 0.812, 0.7922], ["O", 0.6462, 0.023, 0.6963], ["Al", 0.4012, 0.4395, 0.9436], ["N", 0.2093, 0.5089, 0.5159], ["N", 0.484, 0.9132, 0.892], ["Si", 0.8809, 0.9533, 0.9191], ["O", 0.0491, 0.8214, 0.742], ["N", 0.2822, 0.0018, 0.9376], ["Si", 0.5576, 0.9038, 0.7014], ["O", 0.2633, 0.927, 0.6112], ["Al", 0.4159, 0.8086, 0.7603], ["Al", 0.7751, 0.7707, 0.7328], ["Al", 0.7841, 0.1631, 0.5181], ["O", 0.7759, 0.9591, 0.6189], ["Al", 0.2572, 0.0116, 0.7145], ["N", 0.5814, 0.519, 0.6656], ["O", 0.6513, 0.4954, 0.8324], ["O", 0.6198, 0.2027, 0.5183], ["N", 0.6081, 0.4075, 0.7478], ["Si", 0.8241, 0.3353, 0.6469], ["O", 0.2904, 0.2513, 0.4684], ["N", 0.9031, 0.0992, 0.5589], ["O", 0.1249, 0.9734, 0.6833], ["Si", 0.8612, 0.3237, 0.7384], ["N", 0.4257, 0.5132, 0.8946], ["N", 0.1318, 0.1425, 0.9802], ["Al", 0.0696, 0.1583, 0.5519], ["Al", 0.5414, 0.1795, 0.8243], ["Al", 0.8555, 0.6728, 0.5625], ["N", 0.3861, 0.4941, 0.4651], ["Si", 0.1397, 0.5538, 0.5602], ["Si", 0.2962, 0.5782, 0.8747], ["O", 0.3666, 0.6958, 0.6469], ["O", 0.7709, 0.0162, 0.8937], ["N", 0.6464, 0.1448, 0.9749], ["N", 0.4324, 0.3177, 0.8285], ["O", 0.3665, 0.323, 0.5485], ["Al", 0.7741, 0.125, 0.7962], ["N", 0.3146, 0.6768, 0.7468], ["N", 0.8959, 0.5763, 0.8769], ["O", 0.0104, 0.0214, 0.9116], ["O", 0.7426, 0.7545, 0.4758], ["Al", 0.8286, 0.8846, 0.4956], ["N", 0.8424, 0.1831, 0.646], ["N", 0.808, 0.3994, 0.6933], ["Al", 0.1936, 0.8161, 0.5281], ["N", 0.7768, 0.574, 0.9442], ["N", 0.1976, 0.2634, 0.9007], ["Si", 0.6771, 0.4982, 0.7076], ["N", 0.3909, 0.8991, 0.7094], ["Si", 0.0329, 0.84, 0.6926], ["Si", 0.5972, 0.2535, 0.7306], ["Al", 0.31, 0.3775, 0.5003], ["Si", 0.1516, 0.3973, 0.9247], ["N", 0.1358, 0.747, 0.6671], ["N", 0.2855, 0.753, 0.4756], ["N", 0.9593, 0.4365, 0.4661], ["N", 0.3033, 0.7402, 0.8812], ["N", 0.4777, 0.9506, 0.4719], ["N", 0.0115, 0.2782, 0.746], ["Al", 0.7577, 0.4962, 0.8924], ["Al", 0.4412, 0.8155, 0.8492], ["N", 0.0463, 0.2886, 0.5201], ["Al", 0.2276, 0.7634, 0.6199], ["Al", 0.5652, 0.0488, 0.5094], ["N", 0.7515, 0.2003, 0.7396], ["Si", 0.2602, 0.5865, 0.475], ["N", 0.3304, 0.8704, 0.8068], ["Al", 0.795, 0.0851, 0.6983], ["N", 0.6175, 0.5971, 0.449], ["Al", 0.0347, 0.5438, 0.8487], ["O", 0.9402, 0.058, 0.719], ["O", 0.5806, 0.7788, 0.8259], ["O", 0.3665, 0.3311, 0.6361], ["Al", 0.5242, 0.4241, 0.8609], ["Al", 0.9851, 0.933, 0.562], ["O", 0.6895, 0.2635, 0.8151], ["Al", 0.3728, 0.3053, 0.7743], ["O", 0.2906, 0.1277, 0.6743], ["O", 0.7192, 0.9967, 0.5121], ["N", 0.1582, 0.513, 0.8876], ["O", 0.4102, 0.7822, 0.9709], ["N", 0.6504, 0.0193, 0.8155], ["O", 0.5931, 0.6291, 0.9928], ["O", 0.3457, 0.8807, 0.537], ["O", 0.0098, 0.9924, 0.6155], ["O", 0.1544, 0.4902, 0.7571], ["O", 0.1019, 0.9132, 0.8255], ["Al", 0.5332, 0.3772, 0.6401], ["O", 0.6556, 0.371, 0.897], ["O", 0.3075, 0.57, 0.8218], ["Si", 0.7696, 0.8227, 0.6442], ["O", 0.2187, 0.2943, 0.7968], ["O", 0.1294, 0.971, 0.5374], ["O", 0.8778, 0.8066, 0.9086], ["O", 0.98, 0.5389, 0.5497], ["O", 0.4557, 0.0877, 0.5542], ["O", 0.6168, 0.1108, 0.4369], ["O", 0.5217, 0.7292, 0.5134], ["O", 0.0264, 0.3535, 0.9538], ["N", 0.0963, 0.6751, 0.8116], ["N", 0.4868, 0.3124, 0.9591], ["Al", 0.624, 0.0008, 0.8754], ["Al", 0.1693, 0.0437, 0.6355], ["Si", 0.2267, 0.9991, 0.8091], ["N", 0.1695, 0.7047, 0.5699], ["Si", 0.8734, 0.0695, 0.6108], ["Si", 0.0206, 0.1166, 0.7568], ["O", 0.8136, 0.3561, 0.5352], ["N", 0.2004, 0.1569, 0.5897], ["O", 0.7363, 0.6192, 0.7255], ["N", 0.8691, 0.8325, 0.6859], ["Al", 0.1411, 0.1111, 0.9216], ["N", 0.144, 0.6123, 0.4384], ["Al", 0.6009, 0.2374, 0.925], ["N", 0.8188, 0.8256, 0.7855], ["O", 0.837, 0.9614, 0.9682], ["N", 0.5345, 0.2538, 0.6817], ["Si", 0.7205, 0.4345, 0.5672]]}, "definitions": "The barrier for holes is the channel's valence edge less the insulator's, and that for electrons is the insulator's conduction edge less the channel's. By our own rule, the glass's valence edge passes over one filled level for every 20 anions, which in oxides usually puts it 0.2 to 0.7 eV under the highest, and with nitrogen can put it further. Its conduction edge passes over up to as many empty levels that are spread over fewer than ten atoms.", "run_times": ["r²SCAN and HSE06 on the channel's crystal in our DFT code (8 atoms): 26 s on 16 vCPUs (Intel Xeon).", "melt, quench and vibrations of the glass with PET-MAD, 6 runs (130 atoms): 3,363 to 4,250 s each on 4 vCPUs (AMD EPYC).", "r²SCAN relaxation of the glass in our DFT code, 6 runs (130 atoms): 141 to 482 s each on 16 vCPUs (AMD EPYC, Intel Xeon).", "levels of the glass in our DFT code, once with HSE06 and twice with dielectric-dependent PBE0, 6 runs (130 atoms): 267 to 592 s each on 16 vCPUs (Intel Xeon).", "melt and quench of the insulator on the channel with PET-MAD, 10 runs (247 atoms): 721 to 1,587 s each on 16 vCPUs (AMD EPYC, Intel Xeon).", "r²SCAN relaxation of the stack in our DFT code, 10 runs (247 atoms): 88 to 281 s each on 16 vCPUs (AMD EPYC, Intel Xeon)."]}